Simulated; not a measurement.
{"series": "F on the dangling bonds in a stack of Si₃N₄ on GaN(1-100)", "what_changes": "the site", "about": "These values are gathered from the members' own records, and the series may have further members that aren't given here. A pair of members is compared in the methods that have both. The methods disagree on it if two put it in opposite orders, each by more than any stated margin, and it's otherwise too close to tell if one is within that margin. Signs are counted likewise. A percentage is null where the mean size is within the margin. Agreement between methods doesn't show that they're right.", "quantities": [{"quantity": "the binding energy against the free atoms or radicals, in eV, with the Fermi level at mid-gap in GaN", "methods_and_checks": ["Plane-wave PAW DFT, with waves that fade out about a cutoff of 510 eV and end at 561, the one k-point (¼, ¼, ¼) and 0.01 eV of Gaussian smearing. The meta-GGA r²SCAN and the screened hybrid HSE06 each relaxed all the atoms, at a fixed lattice. The learned potential PET-MAD proposed the forms. Each defect is in its lowest held charge, and a group such as OH is whole unless a note says otherwise. A layer's band edges are calculated apart, in the same functional on a k-mesh, and lined up by the potential at its inner atoms. They are the bulk material's, and lack a thin layer's confinement, though a monolayer's are those of the lone sheet. A crystal's have r²SCAN's shift from spin–orbit coupling, which nothing else has, and a glass's lie in the tails of its bands. Against 10 measured activation energies of H₂'s reaction with dangling bonds and of the H's loss, with zero-point terms, HSE06 was 0.35 eV off on average (16% of their size). That missed our marks, but beat predicting no change between like cases. The others' mean misses were: HISS 0.36 eV (17%), r²SCAN 0.39 eV (18%). At the Si and Ge of a channel, its barriers counted from H₂ in the gas were on average 0.33 eV too low (21%), and its energies to free an H atom 0.48 eV too high (18%). Some of the measured barriers count from H₂ dissolved in the oxide, which could move that first error by 0.1 eV (6%) either way. Those are all in Si, SiGe, SiC or SiO₂, and no other material's, passivant's or step's energy was checked. r²SCAN's anharmonic X–H stretches were on average 2.6% from 12 measured ones, some of them on free surfaces. That failed our check, as it did no better between like cases than predicting no change. Against 10 measured levels of dangling bonds at Si and SiC under SiO₂, HSE06 was 0.58 eV off on average (28% of the gap). That failed our check, as it did no better between like cases than predicting no change. On Si its +1/0 levels were on average 0.31 eV too low (28%), and its 0/−1 levels 0.13 eV too high (12%). On SiC those of a C adatom over a second-layer C, which may not be the measured centre, were 2.01 eV too high (62%). On the hollow site, which was tried afterwards, its +1/0 level was 0.43 eV too low (13%), and its 0/−1 level 0.92 eV too high (28%). Against 46 measured levels of main-group defects in bulk crystals, placed in the middle of such stacks' channels, HSE06 gave a value for 43, and was 0.13 eV off on average (7% of the gap). That missed our marks, but beat predicting no change between like cases. Against 24 measured levels of transition metals placed likewise, HSE06 was 0.18 eV off on average (13% of the gap). That passed our check. Against 9 measured levels in insulators, which are less surely assigned, HSE06 gave a value for 7, and was 0.54 eV off on average (8% of the insulator's calculated gap), mostly too low. That missed our marks, but beat predicting no change between like cases. Against 36 measured valence offsets at insulators, HSE06 was 0.73 eV off on average (36% of their size), mostly too low. That missed our marks, but beat predicting no change between like cases. HSE06's isotropic hyperfine couplings were a median of 22% from 9 measured ones. That missed our marks, but beat predicting no change between like cases. At the nitride's K centre (a dangling bond on Si with three N behind it), HSE06 had the neutral's spin on that Si, as measured, at 6 of 6 sites, and the measured negative U at 2 of 6 sites (with no value at 1). The mean of its two levels was 1.22 eV too low (27% of the gap). This is no independent check. "], "members": [{"member": "a dangling bond on Ga, backed by three N, at H161, 0.6 Å into the GaN from interface 1, GaN(1-100) under Si₃N₄", "note": "At mid-gap HSE06 has the charge +1 when bare, and 0 with the passivant. The stack was built round an H atom at this site, so a larger passivant may have less room than one that was there as the insulator grew. In HSE06 the passivant isn't only a cap, as it also bonds to other atoms: in charge +2, +1 and 0, Si206. Such a charge's energies aren't those of one bond. With the passivant: In HSE06's charge +2 the stack's own anions have bonded to each other (N169–N245), which takes two holes. A level that makes such a bond may be the stack's own, and the search reaches it beside only some defects. ", "HSE06": 3.57, "HISS": 3.76, "r²SCAN": 3.96}, {"member": "a dangling bond on Si, backed by three N, at H166, 4.5 Å into the amorphous Si₃N₄ from interface 1, GaN(1-100) under Si₃N₄", "note": "At mid-gap HSE06 has the charge +1 when bare, and 0 with the passivant. The stack was built round an H atom at this site, so a larger passivant may have less room than one that was there as the insulator grew.", "HSE06": 4.45, "HISS": 4.7, "r²SCAN": 4.98}, {"member": "a dangling bond on Si, backed by three N, at H168, 5.0 Å into the amorphous Si₃N₄ from interface 2, GaN(1-100) under Si₃N₄", "note": "At mid-gap HSE06 has the charge +1 when bare, and 0 with the passivant. The stack was built round an H atom at this site, so a larger passivant may have less room than one that was there as the insulator grew.", "HSE06": 4.18, "HISS": 4.54, "r²SCAN": 4.64}], "agreement": {"margin": 0.05, "all methods": {"on_each_member's_sign": {"agree": 3, "disagree": 0}, "on_each_pair's_order": {"agree": 3, "disagree": 0}}, "HISS against HSE06": {"on_each_member's_sign": {"agree": 3, "disagree": 0}, "on_each_pair's_order": {"agree": 3, "disagree": 0}, "mean_difference": 0.267, "mean_absolute_difference_as_percent_of_the_mean_size": 6.6, "mean_absolute_difference_in_changes_between_members_as_percent_of_their_mean_size": 19.3}, "r²SCAN against HSE06": {"on_each_member's_sign": {"agree": 3, "disagree": 0}, "on_each_pair's_order": {"agree": 3, "disagree": 0}, "mean_difference": 0.46, "mean_absolute_difference_as_percent_of_the_mean_size": 11.3, "mean_absolute_difference_in_changes_between_members_as_percent_of_their_mean_size": 15.9}}}, {"quantity": "the energy that passivation takes up, in eV, with atoms exchanged with their elements and the Fermi level at mid-gap in GaN", "methods_and_checks": ["Plane-wave PAW DFT, with waves that fade out about a cutoff of 510 eV and end at 561, the one k-point (¼, ¼, ¼) and 0.01 eV of Gaussian smearing. The meta-GGA r²SCAN and the screened hybrid HSE06 each relaxed all the atoms, at a fixed lattice. The learned potential PET-MAD proposed the forms. Each defect is in its lowest held charge, and a group such as OH is whole unless a note says otherwise. A layer's band edges are calculated apart, in the same functional on a k-mesh, and lined up by the potential at its inner atoms. They are the bulk material's, and lack a thin layer's confinement, though a monolayer's are those of the lone sheet. A crystal's have r²SCAN's shift from spin–orbit coupling, which nothing else has, and a glass's lie in the tails of its bands. Against 10 measured activation energies of H₂'s reaction with dangling bonds and of the H's loss, with zero-point terms, HSE06 was 0.35 eV off on average (16% of their size). That missed our marks, but beat predicting no change between like cases. The others' mean misses were: HISS 0.36 eV (17%), r²SCAN 0.39 eV (18%). At the Si and Ge of a channel, its barriers counted from H₂ in the gas were on average 0.33 eV too low (21%), and its energies to free an H atom 0.48 eV too high (18%). Some of the measured barriers count from H₂ dissolved in the oxide, which could move that first error by 0.1 eV (6%) either way. Those are all in Si, SiGe, SiC or SiO₂, and no other material's, passivant's or step's energy was checked. r²SCAN's anharmonic X–H stretches were on average 2.6% from 12 measured ones, some of them on free surfaces. That failed our check, as it did no better between like cases than predicting no change. Against 10 measured levels of dangling bonds at Si and SiC under SiO₂, HSE06 was 0.58 eV off on average (28% of the gap). That failed our check, as it did no better between like cases than predicting no change. On Si its +1/0 levels were on average 0.31 eV too low (28%), and its 0/−1 levels 0.13 eV too high (12%). On SiC those of a C adatom over a second-layer C, which may not be the measured centre, were 2.01 eV too high (62%). On the hollow site, which was tried afterwards, its +1/0 level was 0.43 eV too low (13%), and its 0/−1 level 0.92 eV too high (28%). Against 46 measured levels of main-group defects in bulk crystals, placed in the middle of such stacks' channels, HSE06 gave a value for 43, and was 0.13 eV off on average (7% of the gap). That missed our marks, but beat predicting no change between like cases. Against 24 measured levels of transition metals placed likewise, HSE06 was 0.18 eV off on average (13% of the gap). That passed our check. Against 9 measured levels in insulators, which are less surely assigned, HSE06 gave a value for 7, and was 0.54 eV off on average (8% of the insulator's calculated gap), mostly too low. That missed our marks, but beat predicting no change between like cases. Against 36 measured valence offsets at insulators, HSE06 was 0.73 eV off on average (36% of their size), mostly too low. That missed our marks, but beat predicting no change between like cases. HSE06's isotropic hyperfine couplings were a median of 22% from 9 measured ones. That missed our marks, but beat predicting no change between like cases. At the nitride's K centre (a dangling bond on Si with three N behind it), HSE06 had the neutral's spin on that Si, as measured, at 6 of 6 sites, and the measured negative U at 2 of 6 sites (with no value at 1). The mean of its two levels was 1.22 eV too low (27% of the gap). This is no independent check. "], "members": [{"member": "a dangling bond on Ga, backed by three N, at H161, 0.6 Å into the GaN from interface 1, GaN(1-100) under Si₃N₄", "note": "At mid-gap HSE06 has the charge +1 when bare, and 0 with the passivant. The stack was built round an H atom at this site, so a larger passivant may have less room than one that was there as the insulator grew. In HSE06 the passivant isn't only a cap, as it also bonds to other atoms: in charge +2, +1 and 0, Si206. Such a charge's energies aren't those of one bond. With the passivant: In HSE06's charge +2 the stack's own anions have bonded to each other (N169–N245), which takes two holes. A level that makes such a bond may be the stack's own, and the search reaches it beside only some defects. ", "HSE06": -2.8, "HISS": -3.11, "r²SCAN": -3.11}, {"member": "a dangling bond on Si, backed by three N, at H166, 4.5 Å into the amorphous Si₃N₄ from interface 1, GaN(1-100) under Si₃N₄", "note": "At mid-gap HSE06 has the charge +1 when bare, and 0 with the passivant. The stack was built round an H atom at this site, so a larger passivant may have less room than one that was there as the insulator grew.", "HSE06": -3.67, "HISS": -4.05, "r²SCAN": -4.12}, {"member": "a dangling bond on Si, backed by three N, at H168, 5.0 Å into the amorphous Si₃N₄ from interface 2, GaN(1-100) under Si₃N₄", "note": "At mid-gap HSE06 has the charge +1 when bare, and 0 with the passivant. The stack was built round an H atom at this site, so a larger passivant may have less room than one that was there as the insulator grew.", "HSE06": -3.4, "HISS": -3.89, "r²SCAN": -3.79}], "agreement": {"margin": 0.05, "all methods": {"on_each_member's_sign": {"agree": 3, "disagree": 0}, "on_each_pair's_order": {"agree": 3, "disagree": 0}}, "HISS against HSE06": {"on_each_member's_sign": {"agree": 3, "disagree": 0}, "on_each_pair's_order": {"agree": 3, "disagree": 0}, "mean_difference": -0.393, "mean_absolute_difference_as_percent_of_the_mean_size": 12.0, "mean_absolute_difference_in_changes_between_members_as_percent_of_their_mean_size": 20.7}, "r²SCAN against HSE06": {"on_each_member's_sign": {"agree": 3, "disagree": 0}, "on_each_pair's_order": {"agree": 3, "disagree": 0}, "mean_difference": -0.383, "mean_absolute_difference_as_percent_of_the_mean_size": 11.7, "mean_absolute_difference_in_changes_between_members_as_percent_of_their_mean_size": 16.1}}}]}